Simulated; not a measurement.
{"formula": "V5Mo4Cr2", "space_group": "P-1", "property": "orbital make-up of the electronic states", "method": {"name": "r²SCAN, with Löwdin's projections of the states", "program": "our DFT code", "known_error": "In our tests on 61 crystals, our DFT code and VASP agreed within 0.05 eV on a centre and 1 point on a share nine times in ten, but another choice of orbitals often changes a share by 10 to 60% of itself, and typically moves a centre by 0.1 eV, or by 0.3 for an early metal's d and 0.7 for a metal's p."}, "notes": ["Our DFT code projects the states on free atoms' orbitals, made orthogonal by Löwdin's method, and our own script averages over energy, so counts and shares are approximate.", "A shell's centre is the mean energy of the middle 80% of its filled states, over all its element's atoms, and its marks are the means around their 10% and 90% points. Its count includes its share of the bonds, so a formally empty shell has one too.", "Energies are from the Fermi level, and states are counted down to −17 eV. A shell may have gaps between its marks, so its centre is a mean and needn't be a level. Weight in a distant band can pull a mark far out, and the centre too.", "Densities of states are of both spins, and are converged to about 5%, except beside narrow peaks and in dips. Those at the Fermi level are averaged over about 0.1 eV, so beside a steep edge they take in its tail.", "The rest of the states lies in shells that aren't named, such as most elements' outer s, or in no orbital, as between the atoms. Most metals' empty p shells aren't projected on, so their neighbours' counts and shares take in part of that weight.", "The remaining notes are on the crystal's structure and ground state.", "r²SCAN puts the magnetic metals Cr, Fe and Co too low in energy beside many of their compounds, so one that has been made can seem unstable, most of all where that element is among its competing phases.", "r²SCAN can give a metal moments that are too large, or that the real one lacks, and can choose the wrong order."], "structure": {"cell": {"a": 2.656, "b": 6.526, "c": 9.01, "alpha": 92.17, "beta": 95.43, "gamma": 97.62}, "sites": [["V", "1a", 0, 0, 0], ["V", "2i", 0.3637, 0.2658, 0.8155], ["V", "2i", 0.4527, 0.0844, 0.2749], ["Mo", "2i", 0.1789, 0.6412, 0.9095], ["Mo", "2i", 0.275, 0.4538, 0.364], ["Cr", "2i", 0.0913, 0.8259, 0.4551]], "relaxed_in": "r²SCAN", "starting_structure": "a calculated one from the Alexandria database"}, "values": {"filled_shells": {"V 3d": {"electrons_per_atom": 3.9, "centre_eV": -1.43, "lower_mark_eV": -3.3, "upper_mark_eV": -0.3}, "Mo 4d": {"electrons_per_atom": 5.3, "centre_eV": -2.49, "lower_mark_eV": -4.1, "upper_mark_eV": -0.7}, "Cr 3d": {"electrons_per_atom": 5.1, "centre_eV": -1.87, "lower_mark_eV": -3.4, "upper_mark_eV": -0.6}}, "states_at_the_fermi_level_per_eV_per_atom": 0.78, "mean_states_per_eV_per_atom_in_ranges_from_the_fermi_level": {"−1.5 to 0 eV": 1.39, "−0.3 to 0 eV": 1.05, "0 to 0.3 eV": 0.62, "0 to 1.5 eV": 0.7}, "shares_at_the_fermi_level_percent": {"V 3d": 53, "Mo 4d": 19, "Cr 3d": 12, "the rest": 16}, "states_at_the_fermi_level_per_eV_per_atom_of_its_element": {"V 3d": 0.91, "Mo 4d": 0.41, "Cr 3d": 0.5}}, "ground_state": {"method": "r²SCAN", "program": "our DFT code", "energy_above_hull_meV_per_atom": 83, "magnetic_order": "antiferromagnetic"}, "notes_on_the_results": {"notes": ["Within 1.5 eV of the Fermi level the density of states, per eV and atom and averaged over about 0.1 eV, is highest (1.54) at −0.65 eV. Within 1.5 eV of the Fermi level it is lowest (0.40) at +0.50 eV."]}, "run_times": {"this_property": ["Our DFT code, r²SCAN single point with density of states (22 atoms, 168 k-points, 1,040-point k-mesh for the density of states, spin-polarised): 5.0 min on 16 vCPUs (AMD EPYC)."]}}